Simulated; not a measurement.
{"formula": "TaNiIrZn", "space_group": "I-4m2", "property": "electric field gradients and quadrupole couplings", "method": {"name": "r²SCAN", "program": "our DFT code", "known_error": "These runs use's own PAW data, which differ from the ground state's."}, "notes": ["The gradients are for atoms at rest. Vzz is the tensor's principal value of largest size. A coupling is the size of eQVzz/h, for the isotope's tabulated quadrupole moment Q (Stone, IAEA, INDC(NDS)-0833, 2021).", "Spin–orbit coupling is left out, which can move the gradients at and beside Ta and Ir. In our tests it moved some heavy elements' by next to nothing, and Bi's in Bi₂Se₃ by over half."], "caution": "Some of these results are doubtful; see the notes after them.", "structure": {"cell": {"a": 3.902, "c": 7.286}, "sites": [["Ta", "2a", 0, 0, 0], ["Ni", "2c", 0, 0.5, 0.25], ["Ir", "2d", 0, 0.5, 0.75], ["Zn", "2b", 0, 0, 0.5]], "relaxed_in": "r²SCAN", "starting_structure": "a calculated one from the Alexandria database"}, "values": {"sites": {"Ta": {"Vzz_1e21_V_per_m2": -4.1, "asymmetry": 0.0, "isotope": "181Ta", "quadrupole_coupling_size_MHz": 314, "highest_NQR_line_MHz": 67.4}, "Ni": {"Vzz_1e21_V_per_m2": -5.01, "asymmetry": 0.0, "isotope": "61Ni", "quadrupole_coupling_size_MHz": 19.6, "highest_NQR_line_MHz": 9.82}, "Ir": {"Vzz_1e21_V_per_m2": -12.0, "asymmetry": 0.0, "Vzz_axis": "along c", "isotope": "191Ir", "quadrupole_coupling_size_MHz": 236, "highest_NQR_line_MHz": 118}, "Zn": {"Vzz_1e21_V_per_m2": 1.49, "asymmetry": 0.0, "isotope": "67Zn", "quadrupole_coupling_size_MHz": 4.39, "highest_NQR_line_MHz": 1.32}}}, "ground_state": {"method": "r²SCAN", "program": "our DFT code", "energy_above_hull_meV_per_atom": 14, "magnetic_order": "none"}, "notes_on_the_results": {"notes": ["By Löwdin's projections in our DFT code, Ir's d orbitals hold 8.10 electrons, and dxy + dx²−y² − (dxz + dyz)/2 − dz² is +0.01, with z along the axis of Vzz. These counts move charge from anions to cations, so they compare only between sites with like neighbours, and to about 0.03 electron. A positive imbalance makes Vzz more positive, but uneven p orbitals, which aren't counted, often outweigh it.", "The gradient at Ir is less sure than the known error says.", "The gradient at Ni is less sure than the known error says. In our repeats of gradients over 0.3 × 10²¹ V/m² that passed our other checks, our DFT code's and VASP's sizes differed by over a quarter at 17 of 48 sites of Ni, against 4% of the sites of most other elements.", "At Ta, Ni and Zn, a coarser mesh of k-points may change the gradient by up to a quarter, or by 0.04 × 10²¹ V/m² where it is small."]}, "run_times": {"this_property": ["Our DFT code, r²SCAN single point with electric field gradients (4 atoms, 18,000 k-points): 3.1 min on 4 vCPUs (Intel Xeon).", "Our DFT code, r²SCAN single point with electric field gradients on a coarser k-mesh as a check (4 atoms, 7,776 k-points): 86 s on 4 vCPUs (Intel Xeon).", "Our DFT code, r²SCAN single point (4 atoms, 3,888 k-points): 35 s on 4 vCPUs (AMD EPYC).", "Together these used 20 vCPU-minutes."]}}